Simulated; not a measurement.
{"formula": "Na3ScRh2O6", "space_group": "C2/m", "property": "electric field gradients and quadrupole couplings", "method": {"name": "r²SCAN", "program": "dft", "known_error": "In our tests on 74 crystals, 83 quadrupole couplings of various elements lay typically 10% from the measured ones, and within 25% four times in five, though small ones can be far off."}, "notes": ["The gradients are for atoms at rest. Vzz is the tensor's principal value of largest size. A coupling is the size of eQVzz/h, for the isotope's tabulated quadrupole moment Q (Stone, IAEA, INDC(NDS)-0833, 2021). A site's number counts its element's sites in the structure's order.", "The remaining notes are on the crystal's structure and ground state.", "In our tests on compounds of Rh, Ir, Pd, Pt or Au with oxygen or a halogen, the gap in r²SCAN was typically 30 to 50% narrower than HSE06's, which may itself be too wide."], "values": {"sites": {"Na1": {"Vzz_1e21_V_per_m2": -1.09, "asymmetry": 0.1, "Vzz_axis": "at 23° to its shortest bond (to O)", "isotope": "23Na", "quadrupole_coupling_size_MHz": 2.75, "highest_NQR_line_MHz": 1.38}, "Na2": {"Vzz_1e21_V_per_m2": -0.9, "asymmetry": 0.2, "Vzz_axis": "at 43° to its shortest bond (to O)", "isotope": "23Na", "quadrupole_coupling_size_MHz": 2.27, "highest_NQR_line_MHz": 1.14}, "Sc": {"Vzz_1e21_V_per_m2": 2.44, "asymmetry": 0.08, "isotope": "45Sc", "quadrupole_coupling_size_MHz": 13.0, "highest_NQR_line_MHz": 2.78}, "Rh": {"Vzz_1e21_V_per_m2": -1.4, "asymmetry": 0.01}, "O1": {"Vzz_1e21_V_per_m2": -8.8, "asymmetry": 0.27, "isotope": "17O", "quadrupole_coupling_size_MHz": 5.45, "highest_NQR_line_MHz": 1.61}, "O2": {"Vzz_1e21_V_per_m2": -8.86, "asymmetry": 0.29, "isotope": "17O", "quadrupole_coupling_size_MHz": 5.48, "highest_NQR_line_MHz": 1.62}}}, "structure": {"cell": {"a": 5.335, "b": 9.24, "c": 5.618, "beta": 108.37}, "sites": [["Na", "2a", 0, 0, 0], ["Na", "4g", 0, 0.3293, 0], ["Sc", "2d", 0, 0.5, 0.5], ["Rh", "4h", 0, 0.1666, 0.5], ["O", "4i", 0.2306, 0, 0.7093], ["O", "8j", 0.2384, 0.3305, 0.7078]], "relaxed_in": "r²SCAN", "starting_structure": "a calculated one from the Alexandria database"}, "ground_state": {"method": "r²SCAN", "program": "dft", "energy_above_hull_meV_per_atom": 7, "magnetic_order": "none"}, "run_times": {"this_property": ["r²SCAN single point with electric field gradients (12 atoms, 288 k-points): 21 s on 4 vCPUs (Intel Xeon)."]}}